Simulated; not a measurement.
{"kind": "a ferroelectric domain wall in a random alloy", "material": "Ga₀.₅₆₅Sc₀.₄₃₅N", "phase": "wurtzite (P6₃mc), whose non-polar parent has flat hexagonal layers. That phase is assumed, and needn't be the stable one, nor switch in practice", "condition": "on its own relaxed lattice", "wall": "180° wall on (10-10), the zigzag inversion boundary IDB*", "method": "Plane-wave PAW DFT at 0 K, with no applied field and no zero-point energy, in the DFT code, whose builds are named with the runs below. The main method is r²SCAN+rVV10, on whose forces the structures were relaxed. The periodic cell has 216 sites and two walls, and is 26 Å long. It holds one random arrangement (number 3), with the guests spread evenly over the planes, and its lattice is the single domain's, relaxed in the host's shape. The wall's energy is the mean of four walls, from two cells in which the domains have changed places, so that the alloy's local preference for either domain cancels. One wall was then put at four places, 2.9 Å apart, which climbing elastic bands join, with the wall held flat, so that all the rows of atoms in one plane reverse together. A wall that moves row by row meets lower barriers. The learned potential PET-MAD proposed starts and steps. It relaxed 6 shaken copies of each single domain, 11 of each place of the wall and several starting paths for each band, and DFT tried the lowest. A copy of a single domain in which a row had reversed wasn't counted, though in a rich alloy one can be lower. The values in r²SCAN, PBEsol, LDA and HSE06 are single points on the main method's structures, stretched as each one's lattice of the pure host is, which tend to agree better than separate relaxations would. In a rich alloy the pure host's stretch leaves the other methods under stress. The DFT code's energies are on a shifted 2×2×1 k-mesh, at a cutoff of 540 eV (510 in HSE06). Its search for lower electronic states was on for each of those points, which were closed shells, without spin.", "numerical_checks": "One arrangement in a small cell is only a sample. Along one series of AlScN the wall's energy strayed from a smooth trend by up to about 20%. Barriers hold only for the cell that is named, since in AlN eight lone defects' effects on one changed by 100% of their mean size, on average, in a cell of twice the area.", "series": ["The 180° wall on (10-10), the zigzag inversion boundary IDB*, in GaN alloyed with Sc, in arrangement 3, changing the share of its Ga that is replaced", "The 180° wall on (10-10), the zigzag inversion boundary IDB*, in GaN with about 44% of its Ga replaced, in arrangement 3, changing the guests"], "lab_check": "No measured barrier or binding energy was found, nor any directly measured wall energy, so those are unchecked. The main method met five of six marks on walls' structure and gap, which were set beforehand. At GaN's (10-10) wall one domain's Ga layers lie 7.5 pm along c from the other's N layers, against a measured 8 ± 1 (7% less), and the wall expands by 4.7 pm, against 0 ± 4, which is the miss (1.7% of the planes' spacing; Labat et al., doi:10.1021/acsnano.5b03857). That plane is lower than (11-20), as is seen. The gap there is unchanged within 0.4%, where luminescence suggests a fall of 0.55% (arXiv:1607.04036). That met its mark only barely, so small changes of a gap shouldn't be trusted. In GaN with 31% Sc, the steps between facing columns are 2% larger for the metals, and 15% smaller for N, than those imaged in a film that its authors modelled at that share (arXiv:2312.08645).", "wall_energy_mJ_per_m2": {"r²SCAN+rVV10": 238, "r²SCAN": 226, "PBEsol": 214, "LDA": 234, "HSE06": 217}, "mean_barrier_of_the_three_steps_in_both_directions_mJ_per_m2": {"r²SCAN+rVV10": 252, "r²SCAN": 251, "PBEsol": 234, "LDA": 250, "HSE06": 252}, "agreement": "The methods agree on the sign of the wall's energy, and span 10% of the largest value. The methods agree on the sign of the mean barrier to one step of the wall, and span 7% of the largest value.", "frame": "The wall lies in the xy plane, with the domain A above it and B below, and a step moves it upwards, so that B grows. From the non-polar parent, A's cations are shifted against its anions towards +x, and B's towards −x, and at a 90° wall both towards +z as well. A row is a line of atoms along x.", "steps": [{"band": 1, "cations_in_the_rows_that_reverse": {"Sc": 5, "Ga": 7}, "barrier_upwards_and_downwards_eV": {"r²SCAN+rVV10": [1.673, 1.452], "r²SCAN": [1.663, 1.448], "PBEsol": [1.553, 1.344], "LDA": [1.646, 1.408], "HSE06": [1.659, 1.45]}}, {"band": 2, "cations_in_the_rows_that_reverse": {"Sc": 5, "Ga": 7}, "barrier_upwards_and_downwards_eV": {"r²SCAN+rVV10": [1.725, 2.153], "r²SCAN": [1.727, 2.136], "PBEsol": [1.586, 1.974], "LDA": [1.657, 2.09], "HSE06": [1.733, 2.13]}}, {"band": 3, "cations_in_the_rows_that_reverse": {"Ga": 6, "Sc": 6}, "barrier_upwards_and_downwards_eV": {"r²SCAN+rVV10": [1.235, 1.538], "r²SCAN": [1.253, 1.542], "PBEsol": [1.198, 1.434], "LDA": [1.235, 1.502], "HSE06": [1.273, 1.556]}}], "in_r²SCAN+rVV10": {"lattice_Å": {"a": 3.346, "c": 5.153}, "shift_between_the_domains_as_a_share_of_the_pure_host's": 0.865, "wall's_area_in_the_cell_Å2": 103.5, "pure_host's_wall_energy_mJ_per_m2": 343, "bonds_and_charges": {"about": "An ion's neighbours are the counter-ions within 1.27 times the mean of its three shortest bonds.", "in_a_single_domain": {"Sc": {"ions_by_number_of_neighbours": {"4": 47}, "shortest_mean_longest_bond_Å": [2.027, 2.084, 2.185], "least_and_most_Bader_charge": [1.87, 1.92]}, "N": {"least_and_most_Bader_charge": [-1.83, -1.64]}, "Ga": {"ions_by_number_of_neighbours": {"4": 61}, "shortest_mean_longest_bond_Å": [1.913, 1.965, 2.04], "least_and_most_Bader_charge": [1.61, 1.66]}}, "within_2.9_Å_of_the_walls": {"Sc": {"ions_by_number_of_neighbours": {"4": 20, "5": 1}, "shortest_mean_longest_bond_Å": [2.01, 2.086, 2.621], "least_and_most_Bader_charge": [1.87, 1.92]}, "N": {"least_and_most_Bader_charge": [-1.83, -1.65]}, "Ga": {"ions_by_number_of_neighbours": {"4": 27}, "shortest_mean_longest_bond_Å": [1.906, 1.965, 2.105], "least_and_most_Bader_charge": [1.61, 1.66]}}}}, "gap_on_the_k-mesh,_which_misses_Γ,_in_a_single_domain_and_with_the_walls_eV": {"r²SCAN+rVV10": [3.55, 3.44], "HSE06": [4.34, 4.24]}, "structure_in_r²SCAN+rVV10": {"about": "The atoms within 2.9 Å of the plane where the domains were joined, in Å.", "cell": [[10.305, 0.0, 0.0], [0.0, 10.039, 0.0], [-0.042, 1.558, 26.152]], "atoms": ["Sc -0.268 6.600 -1.945", "N 2.787 6.715 -1.885", "Sc -0.206 0.138 -1.991", "N 2.777 -0.115 -2.046", "Ga -0.395 3.354 -1.879", "N 2.918 3.469 -1.934", "Ga 4.774 6.758 -1.921", "N 7.967 6.575 -2.031", "Ga 4.763 -0.094 -1.946", "N 8.016 0.178 -1.885", "Sc 4.969 3.437 -1.942", "N 7.906 3.352 -1.835", "Ga 2.213 8.383 -1.026", "N 0.182 8.398 -1.043", "Sc 2.546 1.681 -0.964", "N 0.426 1.827 -1.061", "Ga 2.275 5.000 -0.994", "N 0.288 4.899 -0.963", "Sc 7.478 8.378 -1.052", "N 5.348 8.373 -0.984", "Ga 7.326 1.713 -0.986", "N 5.226 1.559 -0.968", "Ga 7.374 5.039 -1.027", "N 5.385 5.204 -0.972", "Sc 0.237 8.415 1.012", "N 2.361 8.489 0.935", "Sc 0.273 1.726 0.991", "N 2.363 1.639 1.113", "Ga 0.335 4.981 0.980", "N 2.340 4.938 0.981", "Ga 5.490 8.395 0.986", "N 7.512 8.379 0.985", "Ga 5.429 1.658 0.987", "N 7.426 1.789 0.943", "Ga 5.464 5.035 0.963", "N 7.425 4.926 0.905", "Ga 2.923 10.053 1.984", "N -0.300 10.107 2.098", "Ga 2.920 3.313 1.892", "N -0.331 3.449 1.897", "Sc 2.936 6.729 1.876", "N -0.271 6.600 1.838", "Sc 7.942 10.113 1.982", "N 4.923 10.039 1.974", "Ga 8.039 3.390 1.861", "N 4.860 3.351 1.758", "Sc 7.934 6.606 1.934", "N 5.067 6.724 1.954"]}, "run_times": ["r²SCAN+rVV10 relaxation of the unit cell, with starts or steps proposed by the learned potential PET-MAD, and its Berry phases (4 atoms): 25 s on 8 vCPUs (AMD EPYC).", "r²SCAN+rVV10 relaxations and elastic bands of a clean wall in the DFT code, with starts or steps proposed by the learned potential PET-MAD (36 atoms): 317 s on 8 vCPUs (AMD EPYC).", "r²SCAN+rVV10 single points, with a search for lower electronic states (36 atoms): 57 s on 8 vCPUs (AMD EPYC).", "r²SCAN+rVV10 relaxations of the alloy's two single domains, in the DFT code, with starts or steps proposed by the learned potential PET-MAD (216 atoms): 610 s on 16 vCPUs (Intel Xeon).", "r²SCAN+rVV10 relaxations of the alloy with the wall at one place, in the DFT code, with starts or steps proposed by the learned potential PET-MAD, 5 runs (216 atoms): 360 to 583 s each on 16 vCPUs (Intel Xeon).", "r²SCAN+rVV10 elastic bands of one step of the wall, in the DFT code, with starts or steps proposed by the learned potential PET-MAD, 3 runs (216 atoms): 1,535 to 2,433 s each on 16 vCPUs (AMD EPYC, Intel Xeon).", "r²SCAN+rVV10 single points, with a search for lower electronic states (216 atoms): 2,133 s on 16 vCPUs (AMD EPYC).", "r²SCAN relaxation of the unit cell, with starts or steps proposed by the learned potential PET-MAD, and its Berry phases (4 atoms): 25 s on 8 vCPUs (AMD EPYC).", "r²SCAN single points, with a search for lower electronic states (216 atoms): 2,995 s on 16 vCPUs (Intel Xeon).", "PBEsol relaxation of the unit cell, with starts or steps proposed by the learned potential PET-MAD, and its Berry phases (4 atoms): 22 s on 8 vCPUs (AMD EPYC).", "PBEsol single points, with a search for lower electronic states (216 atoms): 847 s on 16 vCPUs (Intel Xeon).", "LDA relaxation of the unit cell, with starts or steps proposed by the learned potential PET-MAD, and its Berry phases (4 atoms): 28 s on 8 vCPUs (AMD EPYC).", "LDA single points, with a search for lower electronic states (216 atoms): 1,227 s on 16 vCPUs (Intel Xeon).", "HSE06 relaxation of the unit cell, with starts or steps proposed by the learned potential PET-MAD (4 atoms): 28 s on 8 vCPUs (AMD EPYC).", "HSE06 single points, with a search for lower electronic states (216 atoms): 256 s on one H100."]}